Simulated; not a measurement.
{"formula": "HfMnGe2", "space_group": "Pbam", "property": "relaxed structure and formation energy", "method": {"name": "r²SCAN", "program": "dft", "known_error": "On magnetic metals in our tests, it missed measured formation enthalpies by 0.08 eV per atom and volumes by 2% on average. Its competing phases and elements may have used any of our builds. Put on one zero, their energies agreed within 0.13 meV per atom in nine of ten, but about one magnetic run in fifty ended in another state."}, "notes": ["A learned potential took the relaxation's first steps, and DFT finished it. No distortion of lower symmetry was looked for, except any that an order of spins or orbitals brings, so the crystal may be unstable against one.", "The values with spin–orbit coupling rest on a further run, with no atom moved and the spins started along c. All the others leave it out.", "The hull is built from a list of measured and predicted phases of these elements, in the same method. Most of those were relaxed by a learned potential and then loosely by DFT, which in a few left the potential's cell as it was.", "In our tests the cohesive energies of 22 transition metals missed by 0.4 eV per atom on average, and a compound carries its elements' errors in proportion.", "The states at the Fermi level are averaged over about 0.1 eV.", "A label such as Hf1 counts that element's sites, in the structure's order.", "The formation energy is relative to hcp Hf, antiferromagnetic δ-Mn (lower in r²SCAN than its usual form) and diamond Ge.", "Our list of phases has no other structure of this formula, so none was compared.", "r²SCAN can give a metal moments that are too large, or that the real one lacks, and can choose the wrong order."], "structure": {"cell": {"a": 9.359, "b": 10.26, "c": 8.004}, "sites": [["Hf", "4g", 0.1661, 0.1811, 0], ["Hf", "8i", 0.1712, 0.4538, 0.2458], ["Mn", "4e", 0, 0, 0.2467], ["Mn", "8i", 0.0842, 0.7522, 0.2526], ["Ge", "4g", 0.0407, 0.6184, 0], ["Ge", "4g", 0.1321, 0.8991, 0], ["Ge", "4h", 0.0357, 0.6159, 0.5], ["Ge", "4h", 0.1286, 0.9081, 0.5], ["Ge", "8i", 0.1671, 0.1823, 0.3425]], "relaxed_in": "r²SCAN", "before_relaxation": {"source": "a calculated one from the Materials Project", "space_group": "Pbam", "cell": {"a": 9.344, "b": 10.255, "c": 7.998}, "sites": [["Hf", "4g", 0.1656, 0.1809, 0], ["Hf", "8i", 0.1712, 0.4533, 0.2466], ["Mn", "4e", 0, 0, 0.2458], ["Mn", "8i", 0.0841, 0.7518, 0.2515], ["Ge", "4g", 0.0399, 0.6169, 0], ["Ge", "4g", 0.1324, 0.8998, 0], ["Ge", "4h", 0.0376, 0.6159, 0.5], ["Ge", "4h", 0.1286, 0.9075, 0.5], ["Ge", "8i", 0.1673, 0.1819, 0.3433]]}}, "values": {"formation_energy_eV_per_atom": -0.463, "energy_above_hull_meV_per_atom": 11, "cohesive_energy_eV_per_atom": 4.8, "band_gap_eV": 0.0, "states_at_fermi_level_per_eV_per_atom": 0.38, "unenhanced_sommerfeld_coefficient_mJ_per_K2_per_mol_of_atoms": 0.89, "density_g_per_cm3": 9.82, "volume_Å3_per_atom": 16.01, "magnetic_order": "antiferromagnetic", "kind_of_order_is_decided_in_this_method": true, "net_moment_μB_per_formula_unit": 0.0, "formation_energy_with_spin_orbit_eV_per_atom": -0.462, "band_gap_with_spin_orbit_eV": 0.0, "states_at_fermi_level_with_spin_orbit_per_eV_per_atom": 0.38, "dimensions_of_bonding": 3, "is_polar": false, "nearest_neighbours_Å": {"Ge–Ge": 2.47, "Mn–Ge": 2.47, "Hf–Ge": 2.74}, "neighbours": {"Hf1": "7 Ge at 2.74 to 2.93 Å, 6 Mn (2 at 3.13, 2 at 3.17 and 2 at 3.18 Å) and 4 Hf (2 at 3.41 and 2 at 3.42 Å)", "Hf2": "8 Ge at 2.75 to 2.92 Å, 4 Mn at 3.09 to 3.19 Å and 3 Hf (1 at 3.34, 1 at 3.41 and 1 at 3.42 Å)", "Mn1": "6 Ge (2 at 2.54, 2 at 2.55 and 2 at 2.56 Å), 2 Mn at 2.66 Å and 4 Hf (2 at 3.11 and 2 at 3.13 Å) [distorted icosahedron]", "Mn2": "6 Ge at 2.47 to 2.58 Å, 1 Mn at 2.66 Å and 5 Hf at 3.09 to 3.19 Å [distorted icosahedron]", "Ge1": "2 Mn at 2.48 Å, 2 Ge at 2.55 and 3.00 Å and 6 Hf (2 at 2.82, 2 at 2.87 and 2 at 2.89 Å)", "Ge2": "4 Mn (2 at 2.55 and 2 at 2.56 Å), 5 Hf (2 at 2.75, 2 at 2.91 and 1 at 2.93 Å) and 1 Ge at 3.00 Å", "Ge3": "2 Mn at 2.47 Å, 1 Ge at 2.47 Å and 4 Hf (2 at 2.90 and 2 at 2.92 Å)", "Ge4": "4 Mn (2 at 2.54 and 2 at 2.58 Å) and 2 Hf at 2.80 Å", "Ge5": "1 Ge at 2.52 Å, 3 Mn (1 at 2.54, 1 at 2.55 and 1 at 2.56 Å) and 3 Hf (1 at 2.74, 1 at 2.89 and 1 at 2.90 Å)"}, "lowest_mixture_of_other_formulas": [{"formula": "HfMnGe", "space_group": "P-62m", "share_of_atoms": 0.75, "formation_energy_eV_per_atom": -0.632, "structure_is_from": "the Materials Project"}, {"formula": "Ge", "share_of_atoms": 0.25}], "energy_above_that_mixture_meV_per_atom": 11}, "notes_on_the_results": {"notes": ["The relaxed crystal is itself among the listed phases, one from the Materials Project, and the Materials Project or the COD lists a sample in its space group."]}, "run_times": {"relaxation_and_ground_state": ["The learned potential PET-OMat, first guess at the structure, which DFT may not use (48 atoms): 12 s on 4 vCPUs (AMD EPYC).", "r²SCAN single point, 15 runs (48 atoms): from 87 s (3×3×3 k-mesh, spin-polarised) to 13 min (72 k-points, spin-polarised, light settings) on 4 vCPUs, summing to 75 min.", "r²SCAN single point, 7 runs (spin-polarised): from 6 s (48 atoms, 72 k-points, light settings) to 10 s (96 atoms, 32 k-points, light settings) on one H100 GPU, summing to 54 s.", "r²SCAN single point, 6 runs (96 atoms, spin-polarised): from 1.8 min (36 k-points, light settings) to 4.3 min (64 k-points) on 16 vCPUs, summing to 19 min.", "r²SCAN relaxation, 2 runs (spin-polarised): 8 s (48 atoms, 54 k-points, 6 steps) and 13 s (96 atoms, 24 k-points, 4 steps) on one H100 GPU.", "r²SCAN relaxation, 2 runs (48 atoms, 54 k-points, spin-polarised, 6 steps): 2.5 to 4.1 min each on 16 vCPUs (AMD EPYC).", "r²SCAN single point with band energies (96 atoms, 64 k-points, bands at 66 k-points, spin-polarised): 11 min on 16 vCPUs (AMD EPYC).", "r²SCAN single point with density of states (96 atoms, 18 k-points, 144-point k-mesh for the density of states, spin-polarised): 11 min on 16 vCPUs (Intel Xeon Platinum 8488C).", "r²SCAN+SOC single point with density of states (96 atoms, 18 k-points, 144-point k-mesh for the density of states): 34 min on 16 vCPUs (AMD EPYC).", "Together these used 27 vCPU-hours and 75 s of an H100."]}}